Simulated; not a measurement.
{"film": "amorphous Ga–Zn oxide (Ga:Zn = 2:1)", "defect": "a proton", "series": "Protons in whole cells of amorphous In–Ga–Zn oxides, from film to film", "method": "Plane-wave PAW DFT in our DFT code, at the one k-point (¼, ¼, ¼) and at the film's own fixed lattice. r²SCAN found the structures, with the middle of a smooth cutoff at 330 eV in the searches and then at 540 eV. HSE06, DD-PBE0 and HISS are single points at those structures, at 510 eV. DD-PBE0 has 1/ε∞ = 0.313 of exact exchange, by the film's calculated ε∞, and HISS is a double range-separated hybrid. An even number of electrons was relaxed without spin, and then tested for a lower magnetic state in r²SCAN, but not in the hybrids. \"HSE06, relaxed\" has each structure converged again in HSE06. The search alone was at the k-point (½, ½, ½). A site is named by the metals about its O in the perfect film. The proton was relaxed from three starts on every O, and from more on the lower ones, with no anneal of the film. The hydride was relaxed in holes throughout the cell, and again about the lowest. A minimum or a hop wasn't kept if its atoms that move over 0.5 Å are 20 or more, and form a chain across the cell, and so join their own images. A glass can relax for good when it's disturbed. So at low or limiting minima the defect was undone and the film relaxed, and any gain of over 0.05 eV was added back there, and at each minimum that is nearer to that film than to the first. That test can miss a gain, so a low site may still owe some of its depth to one. It can also find a gain that a form hadn't taken, which puts that form too high. H⁻ was also searched at a few single sites of the same cell, at (¼, ¼, ¼) and with its hops. The lowest of those forms count too where, after tests for a chain and for a gain, they lie clearly under the others in r²SCAN or in a hybrid's single point. At −1, H was also searched throughout the cell as a hydroxyl beside two electrons that metals trap, mostly by drawing two metals together as the O between them made way. That search was at (¼, ¼, ¼), and passed over any form whose undoing left the glass itself lower. Each such form has its own correction for images. It had no hops, so how fast it arises is unknown. The table's energies are r²SCAN single points at 540 eV on the search's structures. An O's lowest minimum may also be one that the search for hops came upon, and the low sites were searched hardest. The cell's lowest were relaxed again at 540 eV. A linear fit of ours, of the hybrids' energies to interatomic distances, then picked any further minima of charge +1 that a hybrid might put under the lowest, and up to three of those were converged too. One was passed over if it lay in another relaxed film, or if its own or a neighbour's undoing showed a gain in r²SCAN, or by that fit one of over half its depth in a hybrid. No value is the fit's. A formation energy has the Fermi level at the same method's conduction edge, with the atoms at rest, counts O from ½O₂ and H from ½H₂, and has Kumagai and Oba's correction for a charge's images, as the mean over the cell's converged structures at that charge. The level is the Fermi level at which the lowest forms that were found at the two charges tie, wherever they lie in the cell. It's counted from that edge, so one in the gap is negative. Lengths, charges and harmonic wavenumbers are r²SCAN's. In, Ga and Zn count as bonded to O within 2.65, 2.35 and 2.5 Å, and to H within 2.45, 2.2 and 2.25. A bond to O is broken or made if it passes that by 0.15 Å on both sides.", "film's_making": "The film is modelled by 8 cubic, periodic and stoichiometric cells of 168 atoms, with no surface and no hydrogen of their own. A learned potential cooled each from a melt, at 10 K/ps from 1,900 to 700 K, at no pressure. r²SCAN relaxed the cells to zero pressure, though a cube keeps a shear stress of about 1 GPa, and aged them: it put a vacancy (neutral, and +2) or a proton at each O, or a hydride beside each metal atom, relaxed, undid that and relaxed again, and kept any form that was over 0.04 eV lower with no O–O or metal–metal bond. A wider search can still find lower ones. A sputtered or ALD film isn't made so, and its structure may differ.", "known_errors": "In six cells of different compositions, r²SCAN's search for the proton went on with more starts at every O and about 70% more hops, which lowered the lowest site in one, by 0.06 eV. An anneal by a learned potential, of 32 ps at up to 900 K, then led to a deeper site in two, by 0.12 and 0.18 eV (9 and 15% of the long-range barrier), or in all six, by up to 0.5, if changes that span the cell count. None of those cells was of lowered density. Some of a site's depth in a hybrid may be a gain of the film's that r²SCAN lacks. The remaining tests were of defects at single sites in such films. Forms in five compositions were relaxed again in cells eight times as large, in r²SCAN at the lower cutoff and with no new search. Some bare vacancies then gave their electrons to the band, and fell by 0.4 to 1.5 eV (30% of r²SCAN's gap or more), so the small cell can hold forms that a film wouldn't. They were all three neutral ones whose filled level lay within 0.3 eV of the conduction edge, three of 13 from there to 0.7, and seven of nine at +1 within 0.6, but none of 13 deeper forms. With electrons kept at the defect, 39 levels moved by 0.05 eV (root mean square; 4% of that gap), and 81 formation energies by 0.06, but 20 others, in which more than five atoms move over 0.5 Å, by 0.18 (15%). At the same structures, 16 r²SCAN levels differed in VASP by 0.04 eV, and 40 formation energies by 0.07 (root mean squares; 3 and 5% of the gap). From each method's conduction edge, 29 levels lay on average 0.57 eV higher in r²SCAN than in the RPA with G₀W₀'s edge, and 0.40 higher in HSE06 (19 and 14% of G₀W₀'s gap). DD-PBE0's and HISS's differed from the RPA's by 2 and 5% of it (root mean squares), though their gaps are 17% wider. Those tests were made before the hydroxyl was searched at −1. With about twice the starts its energy stayed within 0.05 eV at 17 of 24 sites, fell at six, by up to 0.3 eV (about 25% of r²SCAN's gap), and rose at one, by 0.4. A site then also starts from the whole cell's other minima, which lowered about one in eight, by a median of 0.3 eV and up to 1.2. Others may be missed by as much. In cells eight times as large, 20 forms with two electrons trapped beside one H were relaxed again too. Five of the nine whose filled level lay over r²SCAN's conduction edge or within 0.3 eV of it gave them to the band, but none of 11 deeper ones. With their electrons kept, their levels moved by 0.05 eV (root mean square; 3% of r²SCAN's gap). With the hydroxyl, 13 r²SCAN levels differed in VASP by 0.02 eV (2% of the gap), and 11 lay on average 0.57 eV over the RPA's, HSE06's 0.36 over, DD-PBE0's 0.04 under and HISS's 0.06 over (19, 12, 1 and 2% of G₀W₀'s gap). The correction for images puts its whole charge at the H, which by a model of two point charges lowers its level by about 0.02 eV. ", "lab_check": "We found no measured thermodynamic level or formation energy of this defect in an amorphous film, so those and their trends with composition are unchecked. r²SCAN and HSE06 make H a shallow donor in crystalline ZnO, In₂O₃ and β-Ga₂O₃, as H or muonium is observed to be, while DD-PBE0 and HISS put its (+1/−1) level 0.3 eV under β-Ga₂O₃'s conduction edge. In dense amorphous InGaZnO₄ each method makes the lowest H⁺ stabler than the lowest H⁻ up to the conduction edge, in all eight cells, and in HSE06 no neutral atom was stable at any of 58 sites, as measured carriers and muons imply. A hydroxyl beside two trapped electrons, which was searched after that check, is stabler than the cell's lowest H⁺ at the edge in one of them in DD-PBE0 and HISS, and in none in r²SCAN or HSE06. With no bar set, H⁻'s filled level there (at the 50 or so sites where it stood out from the valence band) was on average 27% shallower in HSE06 than a measured state that grows with H but may be OH's, and 3 to 6% deeper in HISS and DD-PBE0. Five of hydrogen's harmonic wavenumbers in crystalline ZnO and In₂O₃ were 5.3% from measured ones in r²SCAN (root mean square, with the stretches' anharmonicity taken out), which just misses our bar of 5%. HSE06's gap of amorphous InGaZnO₄ is 21% under measured ones, and DD-PBE0's and HISS's are 8 to 9% over.", "cell": {"name": "cell 4", "atoms": "Ga48 Zn24 O96", "side_Å": 12.8, "film's_density_g/cm³": 5.08, "defects_per_cm³": "5e+20"}, "table_in_r²SCAN": {"columns": "the O and its metals; and at its lowest minimum, H's distances to that O and to the next in Å, the furthest move of an atom of the film in Å, and the energy. Energies are in eV, over the table's lowest.", "rows": ["72 Ga2Zn 1.029 1.69 0.4 1.33", "73 Ga2Zn 0.985 1.66 0.5 1.56", "74 Ga3 0.987 1.79 0.8 1.28", "75 Ga2Zn 0.977 2.10 0.7 0.82", "76 GaZn2 0.976 2.20 0.4 1.39", "77 Ga2Zn 0.978 2.16 0.8 0.89", "78 Ga2Zn 1.011 1.61 0.5 0.78", "79 GaZn2 0.980 1.88 1.8 0.46", "80 Ga2Zn 0.990 1.67 1.3 0.53", "81 Ga2Zn 1.014 1.49 1.3 1.29", "82 Ga2Zn2 0.968 2.20 0.8 1.50", "83 Ga3 1.008 1.65 1.2 0.55", "84 Ga3 0.980 1.91 0.5 1.34", "85 Ga2Zn 0.981 2.19 1.4 0.62", "86 Ga3 0.998 1.80 0.3 1.25", "87 GaZn2 0.985 1.94 0.3 0.39", "88 Ga2Zn 0.971 2.41 1.0 0.99", "89 Ga3 0.979 1.97 0.5 0.89", "90 Ga2 1.029 1.53 1.1 0.34", "91 GaZn2 0.971 2.19 1.0 0.18", "92 GaZn3 0.982 1.98 1.0 1.20", "93 Ga3 0.999 1.70 0.6 0.71", "94 Ga3 1.019 1.59 0.6 1.20", "95 GaZn3 0.992 1.66 1.3 0.23", "96 Ga2Zn 1.010 1.71 0.6 1.41", "97 Ga3 0.979 2.29 0.4 1.38", "98 Ga2 0.970 2.27 0.8 0.43", "99 Ga4 0.984 1.81 1.3 0.96", "100 Ga3 1.008 1.70 0.6 1.40", "101 GaZn2 0.996 1.67 0.6 0.61", "102 Ga2Zn 0.971 2.58 0.8 0.89", "103 Ga2Zn 0.981 2.01 0.5 1.21", "104 Ga2Zn 1.015 1.61 1.4 0.38", "105 Ga2Zn2 0.976 1.85 1.1 1.69", "106 Ga3 1.012 1.65 0.4 1.65", "107 Ga2Zn 0.976 2.37 0.2 1.14", "108 Ga3Zn 1.015 1.57 0.7 1.43", "109 Ga2Zn 0.978 2.40 0.5 1.23", "110 Ga2Zn 1.043 1.55 1.3 0.86", "111 Ga2Zn 1.002 1.79 0.4 1.49", "112 Ga2Zn 0.978 2.27 0.6 1.16", "113 Ga2Zn 1.017 1.66 0.3 1.40", "114 Ga2Zn 0.980 2.11 0.3 0.71", "115 Ga2Zn 0.986 2.16 1.5 0.90", "116 Ga2Zn 0.976 2.51 0.4 1.34", "117 Ga2Zn 0.980 1.99 1.1 0.59", "118 GaZn2 1.053 1.48 1.4 0.44", "119 Ga2Zn 1.000 1.62 1.9 0.65", "120 Ga2Zn 1.003 1.54 0.6 0.84", "121 Ga2Zn2 1.015 1.64 0.7 1.18", "122 Ga2Zn 1.014 1.71 1.0 1.08", "123 GaZn3 0.975 2.28 1.3 1.62", "124 GaZn3 0.970 2.79 2.0 0.85", "125 GaZn3 0.976 2.46 1.5 1.75", "126 Ga2Zn 0.996 1.73 1.3 0.88", "127 Ga2Zn 0.982 2.21 0.4 1.55", "128 Ga2Zn2 0.981 2.40 1.4 1.22", "129 GaZn2 0.984 2.12 0.3 0.94", "130 Ga3 0.977 2.10 0.7 0.80", "131 Ga3Zn 0.988 1.85 1.8 1.61", "132 Ga2Zn 1.004 1.69 1.8 0.86", "133 Ga3 1.110 1.35 0.6 1.05", "134 Ga3 0.975 2.24 0.5 1.05", "135 Ga2Zn 0.980 1.81 0.7 0.40", "136 GaZn2 1.012 1.53 0.9 0.00", "137 Ga2Zn 0.994 1.95 0.7 1.35", "138 Ga2Zn 0.999 1.83 0.2 1.20", "139 GaZn2 1.017 1.54 0.4 1.16", "140 Ga2 0.977 2.16 1.4 0.69", "141 Ga2Zn 0.987 1.99 0.9 0.73", "142 Ga3 0.989 2.10 0.6 1.64", "143 Ga2Zn 0.967 1.98 1.1 0.86", "144 Ga2Zn 0.976 2.18 0.2 1.65", "145 Ga3 0.993 1.83 0.8 1.00", "146 Ga2Zn 0.970 2.40 0.8 1.50", "147 Ga3 1.017 1.62 1.5 0.85", "148 Ga2Zn 0.972 2.12 0.8 0.65", "149 Ga2 1.055 1.45 1.1 0.36", "150 Ga3 0.989 1.76 1.3 0.34", "151 Ga2Zn 0.970 2.21 0.6 1.40", "152 Ga2Zn 0.976 2.32 1.6 0.66", "153 Ga3 0.976 1.94 0.6 1.95", "154 Ga3 0.979 2.21 0.3 1.64", "155 Ga3 1.004 1.55 0.6 0.79", "156 Ga2Zn 0.976 2.15 0.7 0.97", "158 Ga3 0.975 2.25 1.4 0.44", "159 Ga2Zn 1.051 1.39 1.2 1.11", "160 Ga2Zn 0.981 2.20 1.4 1.02", "161 Ga2Zn 1.007 1.60 0.4 0.79", "162 Ga2Zn 1.082 1.35 0.9 0.81", "163 Ga2Zn 0.987 1.76 2.3 0.69", "164 GaZn2 0.970 2.45 0.8 0.88", "165 Ga2Zn 0.983 1.99 0.2 1.00", "166 GaZn2 1.005 1.74 0.4 0.50", "167 Ga2Zn 0.979 2.37 0.5 1.23"], "mean_eV": 1.0, "standard_deviation_eV": 0.41, "mean_by_metals_eV": {"Ga2": "0.45 at 4 sites", "GaZn2": "0.63 at 11 sites", "Ga2Zn": "1.01 at 47 sites", "Ga3": "1.10 at 21 sites", "GaZn3": "1.13 at 5 sites", "Ga2Zn2": "1.40 at 4 sites"}}, "O_on_which_no_minimum_was_kept": {"Ga2Zn": 1}, "cell's_gap_eV": {"r²SCAN": 1.93, "HSE06": 3.16, "DD-PBE0": 4.5, "HISS": 4.12, "HSE06, relaxed": 3.23}, "lowest_at_charge_+1": [{"site": "O 136 (GaZn2)", "its_metals_in_the_perfect_film_(and_how_many_O_each_has)": "Ga at 1.80 Å (4 O), Zn at 1.91 Å (4 O), Zn at 2.02 Å (4 O)", "hydrogen_is": "a hydroxyl", "hydrogen": [{"nearest_O_Å": 1.012, "next_O_Å": 1.53, "between_those_O_Å": 2.54, "nearest_O's_metals": "Ga at 1.83 Å (4 O), Zn at 1.95 Å (4 O)", "Bader_charge_e": 0.63}], "H's_wavenumbers_cm⁻¹": [2764, 1320, 936], "film's_change": {"furthest_move": "Zn by 0.86 Å", "move_over_0.5_Å": "2 Zn", "bonds_broken": "1 Zn–O", "bonds_made": "1 Zn–O"}, "atoms_within_3.5_Å_xyz": "H 0.00 0.00 0.00; O 0.06 0.10 1.00; O -0.06 -0.21 -1.51; Zn 1.99 -0.12 1.19; Zn -1.95 -0.89 -1.04; Ga -1.23 -0.76 1.97; Ga 0.68 1.39 -2.09; O 2.23 1.58 0.14; O -2.26 -1.79 0.80; O -2.66 0.92 -1.25; Zn 0.77 -1.57 -2.65; O 2.74 -1.69 0.34; O 0.47 3.01 -1.25; Ga 1.09 3.08 0.61; O -0.79 3.09 1.20", "formation_energy_eV": {"r²SCAN": -0.78, "HSE06": -0.51, "DD-PBE0": 0.05, "HISS": -0.11, "HSE06, relaxed": -0.48}}, {"site": "O 91 (GaZn2)", "its_metals_in_the_perfect_film_(and_how_many_O_each_has)": "Ga at 1.81 Å (4 O), Zn at 1.95 Å (4 O), Zn at 2.02 Å (4 O)", "hydrogen_is": "a hydroxyl", "hydrogen": [{"nearest_O_Å": 0.971, "next_O_Å": 2.2, "between_those_O_Å": 2.84, "nearest_O's_metals": "Ga at 1.87 Å (4 O), Zn at 2.04 Å (4 O)", "Bader_charge_e": 0.61}], "H's_wavenumbers_cm⁻¹": [3668, 1029, 522], "film's_change": {"furthest_move": "Zn by 0.96 Å", "move_over_0.5_Å": "2 Zn", "bonds_broken": "1 Zn–O", "bonds_made": "2 Zn–O"}, "atoms_within_3.5_Å_xyz": "H 0.00 0.00 0.00; O 0.46 0.79 -0.33; O -0.68 -0.17 2.08; Ga -0.39 2.36 0.24; Zn 2.46 0.39 -0.22; O -2.52 -0.79 0.11; O -0.09 -2.70 -0.10; Ga -2.33 0.36 1.51; Zn 1.13 0.96 2.46; O -2.22 2.06 0.73; Ga -1.89 -2.53 0.32; O 2.65 -1.35 -1.24; O 0.33 -1.20 -2.99; O 0.35 2.63 1.89; Zn -0.92 0.24 -3.20; O 2.86 0.16 1.72; Zn -0.46 -2.70 -2.09", "formation_energy_eV": {"r²SCAN": -0.59, "HSE06": -0.35, "DD-PBE0": 0.2, "HISS": 0.01, "HSE06, relaxed": -0.35}}, {"site": "O 95 (GaZn3)", "its_metals_in_the_perfect_film_(and_how_many_O_each_has)": "Ga at 1.92 Å (4 O), Zn at 1.94 Å (4 O), Zn at 2.00 Å (4 O), Zn at 2.16 Å (4 O)", "hydrogen_is": "a hydroxyl", "hydrogen": [{"nearest_O_Å": 1.0, "next_O_Å": 1.59, "between_those_O_Å": 2.59, "nearest_O's_metals": "Zn at 1.89 Å (4 O), Zn at 1.89 Å (4 O)", "Bader_charge_e": 0.62}], "H's_wavenumbers_cm⁻¹": [2989, 1204, 1008], "film's_change": {"furthest_move": "Ga by 1.40 Å", "move_over_0.5_Å": "2 Ga, 5 O and 2 Zn", "bonds_broken": "1 Ga–O and 3 Zn–O", "bonds_made": "1 Ga–O and 2 Zn–O"}, "atoms_within_3.5_Å_xyz": "H 0.00 0.00 0.00; O 0.41 0.71 -0.57; O -0.64 -1.13 0.91; Zn -0.53 2.26 -0.09; Ga -0.33 -2.36 -0.36; Zn 2.28 0.82 -0.27; Ga 0.32 -1.13 2.43; O -1.42 -1.81 -1.71; O 1.44 -2.44 -0.89; O 2.11 -1.16 1.88; O 2.40 1.58 1.70; Ga 2.77 -2.03 0.33; O -2.40 2.52 0.35", "formation_energy_eV": {"r²SCAN": -0.5, "HSE06": -0.4, "DD-PBE0": 0.03, "HISS": -0.33, "HSE06, relaxed": -0.37}}], "lowest_H⁻_at_charge_−1,_from_169_starts": [{"hydrogen_is": "H on metal", "hydrogen": [{"nearest_O_Å": 2.611, "its_metals": "Ga at 1.63 Å (3 O), Zn at 1.79 Å (3 O)", "Bader_charge_e": -0.45}], "H's_wavenumbers_cm⁻¹": [1704, 1024, 635], "film's_change": {"furthest_move": "Ga by 1.10 Å", "move_over_0.5_Å": "1 Ga, 1 Zn and 2 O", "bonds_broken": "1 Ga–O and 1 Zn–O"}, "atoms_within_3.5_Å_xyz": "H 0.00 0.00 0.00; Ga -0.62 -0.35 -1.47; Zn -1.08 -0.20 1.42; O 0.43 0.11 2.57; O -1.77 -1.73 -1.01; O 2.69 -0.59 -0.04; O -1.57 1.10 -2.00; Zn 2.05 -0.89 1.72; O 0.64 -1.13 -2.52; O -0.76 2.79 0.13; O -2.84 0.45 0.84; Zn 2.02 -1.84 -1.30; O -1.46 -2.17 1.69; Ga -0.90 -3.01 0.06; Zn -2.42 1.98 -0.45; O 0.92 -3.17 -0.27; O 2.32 1.52 -2.07", "formation_energy_eV": {"r²SCAN": 0.23, "HSE06": 0.05, "DD-PBE0": -0.48, "HISS": -0.28, "HSE06, relaxed": 0.02}}, {"hydrogen_is": "H on metal", "hydrogen": [{"nearest_O_Å": 2.596, "its_metals": "Zn at 1.66 Å (4 O), Ga at 1.69 Å (3 O)", "Bader_charge_e": -0.43}], "H's_wavenumbers_cm⁻¹": [1599, 1176, 630], "film's_change": {"furthest_move": "Zn by 1.89 Å", "move_over_0.5_Å": "4 Zn, 10 O and 3 Ga", "bonds_broken": "2 Ga–O and 5 Zn–O", "bonds_made": "1 Ga–O and 6 Zn–O"}, "atoms_within_3.5_Å_xyz": "H 0.00 0.00 0.00; Zn 0.83 -1.35 -0.51; Ga -1.69 0.01 -0.04; O -1.86 1.38 1.17; O -1.86 -1.81 0.28; O 1.39 1.19 -1.87; O -0.40 -1.00 -2.44; O 1.20 1.64 2.34; O 1.12 -2.71 1.08; Ga 0.14 0.64 -3.10; O -0.83 2.94 -0.87; O -2.77 0.42 -1.53; O 2.60 -1.38 -1.26; Ga -0.68 1.85 2.65; Ga 0.91 2.89 -1.45", "formation_energy_eV": {"r²SCAN": 0.33, "HSE06": 0.02, "DD-PBE0": -0.64, "HISS": -0.55, "HSE06, relaxed": 0.0}, "notes": ["It came from the search at a single site, whose runs are in that one's record.", "The film doesn't go back once this form is undone, but in r²SCAN stays 0.21 eV over where it began, which could hide a gain of its own."]}, {"hydrogen_is": "H on metal", "hydrogen": [{"nearest_O_Å": 2.672, "its_metals": "Zn at 1.65 Å (3 O), Zn at 1.80 Å (3 O)", "Bader_charge_e": -0.46}], "H's_wavenumbers_cm⁻¹": [1625, 760, 676], "film's_change": {"furthest_move": "Zn by 1.14 Å", "move_over_0.5_Å": "2 Zn and 1 O", "bonds_broken": "2 Zn–O"}, "atoms_within_3.5_Å_xyz": "H 0.00 0.00 0.00; Zn -0.90 0.07 1.38; Zn 1.29 -0.87 -0.91; Ga -1.44 -0.44 -2.18; O -1.99 -1.56 -0.87; O 0.28 -0.95 -2.55; O 2.74 -0.25 0.11; O 0.50 0.42 2.70; Ga -0.89 -2.70 0.16; Zn 2.14 -0.53 1.89; O -1.66 1.35 -1.96; O 0.94 -2.77 -0.22; O -1.43 -1.88 1.79; O -2.76 0.75 1.00; O -0.68 3.09 0.25; Zn -2.32 2.23 -0.33", "formation_energy_eV": {"r²SCAN": 0.37, "HSE06": 0.17, "DD-PBE0": -0.39, "HISS": -0.21, "HSE06, relaxed": 0.13}}], "level_(+1/−1)_with_H⁻_alone_at_−1,_from_the_conduction_edge_eV": {"r²SCAN": 0.5, "HSE06": 0.27, "DD-PBE0": -0.34, "HISS": -0.11, "HSE06, relaxed": 0.24}, "methods_agree_on_its_sign": false, "lowest_hydroxyls_beside_two_trapped_electrons_at_charge_−1,_from_353_starts": [{"hydrogen_is": "a hydroxyl", "hydrogen": [{"nearest_O_Å": 0.983, "next_O_Å": 1.74, "between_those_O_Å": 2.68, "nearest_O's_metals": "Ga at 1.93 Å (5 O), Zn at 2.05 Å (4 O)", "Bader_charge_e": 0.61}], "trapped_electrons": {"of_the_highest_filled_level": "Ga with 3 O has 18% (and gains 0.66 e), Ga with 3 O has 16% (and gains 0.60 e)", "closest_of_those_metals": "Ga–Ga at 2.41 Å, against 3.55 in the perfect film"}, "H's_wavenumbers_cm⁻¹": [3353, 1081, 933], "film's_change": {"furthest_move": "O by 2.62 Å", "move_over_0.5_Å": "14 O, 4 Zn and 3 Ga", "bonds_broken": "5 Ga–O and 5 Zn–O", "bonds_made": "4 Ga–O and 6 Zn–O"}, "atoms_within_3.5_Å_xyz": "H 0.00 0.00 0.00; O -0.96 -0.20 -0.11; O 1.47 0.93 -0.09; O 1.42 -1.94 -0.10; Zn -1.76 1.41 0.88; Ga -1.50 -0.17 -1.96; Ga 0.45 2.34 -0.78; Zn 2.41 -0.61 -1.08; Ga 1.62 -1.45 1.72; Ga -0.14 -2.69 -0.72; O -0.94 1.79 -1.99; Ga -0.25 -0.56 2.94; O -0.59 3.01 0.53; O -0.98 1.20 2.74; Ga 2.81 1.33 1.13; O -1.69 -2.33 -1.67; O 2.09 0.29 -2.74", "formation_energy_eV": {"r²SCAN": -0.12, "HSE06": -0.44, "DD-PBE0": -1.05, "HISS": -0.92, "HSE06, relaxed": -0.46}, "notes": ["It was relaxed from a minimum that the search at a single site met, and then tested and converged like the others. Its change nearly spans the cell.", "The film doesn't go back once this form is undone, but in r²SCAN stays 1.07 eV over where it began, which could hide a gain of its own."]}, {"hydrogen_is": "a hydroxyl", "hydrogen": [{"nearest_O_Å": 0.988, "next_O_Å": 1.57, "between_those_O_Å": 2.54, "nearest_O's_metals": "Ga at 1.88 Å (6 O), Ga at 1.91 Å (5 O)", "Bader_charge_e": 0.64}], "trapped_electrons": {"of_the_highest_filled_level": "Ga with 3 O has 26% (and gains 0.74 e), Zn with 3 O has 20% (and gains 0.39 e)", "closest_of_those_metals": "Ga–Zn at 2.34 Å, against 2.95 in the perfect film"}, "H's_wavenumbers_cm⁻¹": [3152, 1186, 859], "film's_change": {"furthest_move": "O by 3.18 Å", "move_over_0.5_Å": "5 O, 2 Ga and 3 Zn", "bonds_broken": "3 Ga–O and 5 Zn–O", "bonds_made": "4 Ga–O and 5 Zn–O"}, "atoms_within_3.5_Å_xyz": "H 0.00 0.00 0.00; O -0.87 -0.03 -0.47; O 1.26 -0.25 0.91; Ga 0.61 -1.98 1.27; Ga 0.79 1.20 2.08; Ga -1.71 1.49 -1.19; Ga -2.36 -1.12 0.00; O -1.28 -1.90 1.49; O 2.28 -0.60 -1.68; O -0.11 2.57 -1.40; O -1.18 0.88 2.57; Ga 2.98 0.01 0.01; O 0.73 -2.96 -0.27; Zn 1.13 -2.10 -1.93; O -2.48 2.26 0.49; O -3.11 0.16 -1.41; O -0.90 0.80 -3.20", "formation_energy_eV": {"r²SCAN": 0.27, "HSE06": 0.03, "DD-PBE0": -0.49, "HISS": -0.21, "HSE06, relaxed": 0.01}, "notes": ["The film doesn't go back once this form is undone, but in r²SCAN stays 1.44 eV over where it began, which could hide a gain of its own."]}, {"hydrogen_is": "a hydroxyl", "hydrogen": [{"nearest_O_Å": 0.966, "next_O_Å": 2.52, "between_those_O_Å": 3.19, "nearest_O's_metals": "Ga at 1.92 Å (3 O), Zn at 2.00 Å (4 O)", "Bader_charge_e": 0.59}], "trapped_electrons": {"in_a_bond_whose_level_is_mixed_with_r²SCAN's_highest_valence_state,_or_lies_under_it": "Ga with 3 O (and gains 0.64 e), Ga with 3 O (and gains 0.57 e)", "closest_of_those_metals": "Ga–Ga at 2.44 Å, against 2.96 in the perfect film"}, "H's_wavenumbers_cm⁻¹": [3744, 942, 538], "film's_change": {"furthest_move": "O by 2.66 Å", "move_over_0.5_Å": "3 O, 2 Zn and 1 Ga", "bonds_broken": "2 Ga–O and 2 Zn–O", "bonds_made": "2 Zn–O"}, "atoms_within_3.5_Å_xyz": "H 0.00 0.00 0.00; O -0.49 -0.83 0.05; Ga -1.24 -1.23 -1.68; O 1.64 0.70 -1.78; Zn -1.73 -0.90 1.61; O -1.43 2.06 0.38; O 2.27 -1.25 0.43; Zn 1.30 -1.51 2.08; O -2.28 0.31 -1.80; O -0.28 -0.57 2.87; Ga 2.91 0.06 -0.66; Zn -0.93 2.75 -1.35; Zn -3.06 1.19 -0.25", "formation_energy_eV": {"r²SCAN": 0.45, "HSE06": 0.27, "DD-PBE0": -0.22, "HISS": 0.07, "HSE06, relaxed": 0.24}, "notes": ["The film doesn't go back once this form is undone, but in r²SCAN stays 3.38 eV over where it began, which could hide a gain of its own."]}, {"hydrogen_is": "a hydroxyl", "hydrogen": [{"nearest_O_Å": 0.994, "next_O_Å": 1.66, "between_those_O_Å": 2.64, "nearest_O's_metals": "Zn at 1.86 Å (4 O), Zn at 1.99 Å (3 O)", "Bader_charge_e": 0.61}], "trapped_electrons": {"of_the_highest_filled_level": "Zn with 3 O has 20% (and gains 0.49 e), Zn with 3 O has 20% (and gains 0.48 e), Zn with 4 O has 6% (and gains 0.07 e)", "closest_of_those_metals": "Zn–Zn at 2.43 Å, against 2.77 in the perfect film"}, "H's_wavenumbers_cm⁻¹": [3118, 1142, 1017], "film's_change": {"furthest_move": "O by 1.76 Å", "move_over_0.5_Å": "3 O and 1 Ga", "bonds_broken": "1 Ga–O and 2 Zn–O", "bonds_made": "1 Ga–O"}, "atoms_within_3.5_Å_xyz": "H 0.00 0.00 0.00; O -0.52 -0.41 -0.74; O 1.14 0.62 1.03; Zn -1.80 0.86 -1.20; Zn 0.74 -0.59 -2.27; O 0.85 -2.32 0.78; Ga 1.95 1.72 -0.20; Ga 1.95 -0.95 1.49; O -1.50 2.08 0.63; O -1.44 -0.77 2.21; Ga -0.98 -2.30 1.18; O 1.83 1.04 -1.87; O 2.29 -1.81 -1.77; O -2.16 -2.70 -0.09", "formation_energy_eV": {"r²SCAN": 0.55, "HSE06": 0.29, "DD-PBE0": -0.27, "HISS": -0.1, "HSE06, relaxed": 0.25}, "notes": ["Here, in r²SCAN, the highest filled level lies over the conduction edge or within 0.3 eV of it, so in a larger cell the band may take its electrons."]}], "that_level_with_the_lower_of_H⁻_and_a_hydroxyl_beside_two_trapped_electrons_eV": {"r²SCAN": 0.33, "HSE06": 0.04, "DD-PBE0": -0.54, "HISS": -0.29, "HSE06, relaxed": 0.01}, "methods_agree_on_that_one's_sign": false, "notes": ["The defect was undone at 58 minima of charge +1, and the film gained under 0.05 eV at each."], "run_times": ["rough r²SCAN relaxations of a search, in our DFT code, 74 runs (168 to 169 atoms): 7 to 40 s each on one H200.", "rough r²SCAN relaxations of a search, in our DFT code, 3 runs (169 atoms): 27 to 37 s each on one H100.", "r²SCAN single points at the search's sites, with the search for lower states, in our DFT code, 4 runs (169 atoms): 69 to 86 s each on one H200.", "r²SCAN relaxation and single point, in our DFT code, 8 runs (168 to 169 atoms): 10 to 15 s each on one H200.", "single points in HSE06, DD-PBE0, HISS, with the search for lower states, in our DFT code, 17 runs (168 to 169 atoms): 35 to 50 s each on one H200.", "HSE06 relaxation and single point, in our DFT code, 8 runs (168 to 169 atoms): 18 to 22 s each on one H200.", "single points in r²SCAN, HSE06, DD-PBE0, HISS, with the search for lower states, in our DFT code (168 atoms): 110 s on one H200.", "single points in HSE06, with the search for lower states, in our DFT code (168 atoms): 33 s on one H200.", "the whole cell's rough r²SCAN force constants, by finite differences, in our DFT code, 15 runs (169 atoms): 104 to 170 s each on one H200.", "r²SCAN saddle search and single point, in our DFT code, 10 runs (169 atoms): 12 to 15 s each on one H200.", "HSE06 saddle search and single point, in our DFT code, 10 runs (169 atoms): 24 to 29 s each on one H200.", "single points in HSE06, DD-PBE0, HISS, with the search for lower states, in our DFT code, 5 runs (169 atoms): 37 to 55 s each on one H100.", "the molecule H₂ in each method, in our DFT code (2 atoms): 56 s on one H200.", "r²SCAN force constants by finite differences, in our DFT code, 5 runs (169 atoms): 13 s each on one H200.", "r²SCAN force constants by finite differences, in our DFT code, 6 runs (169 atoms): 286 to 524 s each on 8 vCPUs (AMD EPYC, AMD EPYC 9755, Intel Xeon).", "rough r²SCAN relaxations of a search, in our DFT code, 96 runs (168 to 169 atoms): 144 to 2,410 s each on 4 vCPUs (AMD EPYC, Intel Xeon).", "r²SCAN relaxation and single point, in our DFT code, 7 runs (168 to 169 atoms): 137 to 556 s each on 8 vCPUs (AMD EPYC, AMD EPYC 9755, Intel Xeon).", "HSE06 relaxation and single point, in our DFT code, 4 runs (169 atoms): 22 to 36 s each on one H100."]}